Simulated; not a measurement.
{"series": "Responses to fields and strains: Hf0.5Zr0.5O2 with 2n La on cation sites and n anion vacancies, in a cell of 32 formula units, as a (001) film at 0% strain", "what_changes": "the number n", "about": "These values are gathered from the members' own records, and the series may have further members that aren't given here. A pair of members is compared in the methods that have both. The methods disagree on it if two put it in opposite orders, each by more than any stated margin, and it's otherwise too close to tell if one is within that margin. Signs are counted likewise. A percentage is null where the mean size is within the margin. Agreement between methods doesn't show that they're right.", "quantities": [{"quantity": "the polar phase's static permittivity normal to the film", "methods_and_checks": ["DFT, for one domain at 0 K, from structures that the learned potential PET-MAD proposed. Each functional has its own relaxations. Against measurements, the static permittivity of stress-free cells in r²SCAN+rVV10 had errors of −31 to +145% (8 values) in HfO2 and its alloys and −11 to +27% (6 values) in ZrO2 and its alloys."], "members": [{"member": "n = 0 (Hf16Zr16O64)", "r²SCAN+rVV10": 23.8, "r²SCAN": 24.6, "PBEsol": 24.6, "LDA": 23.0}, {"member": "n = 1 (Hf15Zr15La2O63)", "r²SCAN+rVV10": 25.6, "r²SCAN": 26.4, "PBEsol": 26.5, "LDA": 25.0}, {"member": "n = 2 (Hf14Zr14La4O62)", "note": "In LDA the polar cell lies 26% of the way from the pure phase to the antipolar phase, so its piezoelectric constants can be far from an undistorted one's.", "r²SCAN+rVV10": 30.9, "r²SCAN": 31.5, "PBEsol": 32.8, "LDA": 35.5}], "agreement": {"margin": 0.3, "all methods": {"on_each_member's_sign": {"agree": 3, "disagree": 0}, "on_each_pair's_order": {"agree": 3, "disagree": 0}}, "r²SCAN against r²SCAN+rVV10": {"on_each_member's_sign": {"agree": 3, "disagree": 0}, "on_each_pair's_order": {"agree": 3, "disagree": 0}, "mean_difference": 0.733, "mean_absolute_difference_as_percent_of_the_mean_size": 2.7, "mean_absolute_difference_in_changes_between_members_as_percent_of_their_mean_size": 2.8}, "PBEsol against r²SCAN+rVV10": {"on_each_member's_sign": {"agree": 3, "disagree": 0}, "on_each_pair's_order": {"agree": 3, "disagree": 0}, "mean_difference": 1.2, "mean_absolute_difference_as_percent_of_the_mean_size": 4.5, "mean_absolute_difference_in_changes_between_members_as_percent_of_their_mean_size": 15.5}, "LDA against r²SCAN+rVV10": {"on_each_member's_sign": {"agree": 3, "disagree": 0}, "on_each_pair's_order": {"agree": 3, "disagree": 0}, "mean_difference": 1.07, "mean_absolute_difference_as_percent_of_the_mean_size": 7.5, "mean_absolute_difference_in_changes_between_members_as_percent_of_their_mean_size": 76.1}}}, {"quantity": "the polar phase's e33, in C/m²", "methods_and_checks": ["DFT, for one domain at 0 K, from structures that the learned potential PET-MAD proposed. Each functional has its own relaxations. Signs are for an axis along the polarisation, as counted from the fluorite structure. This quantity wasn't checked against measurements in HfO2 or ZrO2."], "members": [{"member": "n = 0 (Hf16Zr16O64)", "r²SCAN+rVV10": -1.52, "r²SCAN": -1.38, "PBEsol": -1.44, "LDA": -1.61}, {"member": "n = 1 (Hf15Zr15La2O63)", "r²SCAN+rVV10": -1.53, "r²SCAN": -1.39, "PBEsol": -1.46, "LDA": -1.66}, {"member": "n = 2 (Hf14Zr14La4O62)", "note": "In LDA the polar cell lies 26% of the way from the pure phase to the antipolar phase, so its piezoelectric constants can be far from an undistorted one's.", "r²SCAN": -0.49, "PBEsol": -0.57, "LDA": -0.62}]}, {"quantity": "the polar phase's d33 with its plane clamped, in pm/V", "methods_and_checks": ["DFT, for one domain at 0 K, from structures that the learned potential PET-MAD proposed. Each functional has its own relaxations. Signs are for an axis along the polarisation, as counted from the fluorite structure. This quantity wasn't checked against measurements in HfO2 or ZrO2."], "members": [{"member": "n = 0 (Hf16Zr16O64)", "r²SCAN+rVV10": -3.88, "r²SCAN": -3.49, "PBEsol": -3.83, "LDA": -4.16}, {"member": "n = 1 (Hf15Zr15La2O63)", "r²SCAN+rVV10": -4.35, "r²SCAN": -3.91, "PBEsol": -4.26, "LDA": -4.7}, {"member": "n = 2 (Hf14Zr14La4O62)", "note": "In LDA the polar cell lies 26% of the way from the pure phase to the antipolar phase, so its piezoelectric constants can be far from an undistorted one's.", "r²SCAN": -1.46, "PBEsol": -1.73, "LDA": -1.86}]}, {"quantity": "the tetragonal phase's static permittivity normal to the film, with its fourfold axis in the film's plane", "methods_and_checks": ["DFT, for one domain at 0 K, from structures that the learned potential PET-MAD proposed. Each functional has its own relaxations. Against measurements, the static permittivity of stress-free cells in r²SCAN+rVV10 had errors of −31 to +145% (8 values) in HfO2 and its alloys and −11 to +27% (6 values) in ZrO2 and its alloys."], "members": [{"member": "n = 0 (Hf16Zr16O64)", "r²SCAN+rVV10": 91.2, "r²SCAN": 117.8, "PBEsol": 100.1, "LDA": 71.7}, {"member": "n = 2 (Hf14Zr14La4O62)", "note": "In every method the tetragonal cell has distorted with the cell's own period, and only 24 to 38% of the Hf and Zr that could have eight bonds keep them. That can halve its permittivity.", "r²SCAN+rVV10": 30.1, "r²SCAN": 31.2, "PBEsol": 32.3, "LDA": 32.0}], "agreement": {"margin": 0.7, "all methods": {"on_each_member's_sign": {"agree": 2, "disagree": 0}, "on_each_pair's_order": {"agree": 1, "disagree": 0}}, "r²SCAN against r²SCAN+rVV10": {"on_each_member's_sign": {"agree": 2, "disagree": 0}, "on_each_pair's_order": {"agree": 1, "disagree": 0}, "mean_difference": 13.8, "mean_absolute_difference_as_percent_of_the_mean_size": 22.8, "mean_absolute_difference_in_changes_between_members_as_percent_of_their_mean_size": 41.7}, "PBEsol against r²SCAN+rVV10": {"on_each_member's_sign": {"agree": 2, "disagree": 0}, "on_each_pair's_order": {"agree": 1, "disagree": 0}, "mean_difference": 5.55, "mean_absolute_difference_as_percent_of_the_mean_size": 9.2, "mean_absolute_difference_in_changes_between_members_as_percent_of_their_mean_size": 11.0}, "LDA against r²SCAN+rVV10": {"on_each_member's_sign": {"agree": 2, "disagree": 0}, "on_each_pair's_order": {"agree": 1, "disagree": 0}, "mean_difference": -8.8, "mean_absolute_difference_as_percent_of_the_mean_size": 17.6, "mean_absolute_difference_in_changes_between_members_as_percent_of_their_mean_size": 35.0}}}, {"quantity": "the monoclinic phase's static permittivity normal to the film, with its long axis (when stress-free) along the film's normal and its twofold axis in the film's plane", "methods_and_checks": ["DFT, for one domain at 0 K, from structures that the learned potential PET-MAD proposed. Each functional has its own relaxations. Against measurements, the static permittivity of stress-free cells in r²SCAN+rVV10 had errors of −31 to +145% (8 values) in HfO2 and its alloys and −11 to +27% (6 values) in ZrO2 and its alloys."], "members": [{"member": "n = 0 (Hf16Zr16O64)", "r²SCAN+rVV10": 15.4, "r²SCAN": 15.8, "PBEsol": 16.1, "LDA": 15.2}, {"member": "n = 1 (Hf15Zr15La2O63)", "r²SCAN+rVV10": 16.5, "r²SCAN": 16.9, "PBEsol": 17.0, "LDA": 16.1}, {"member": "n = 2 (Hf14Zr14La4O62)", "r²SCAN+rVV10": 17.1, "r²SCAN": 17.6, "PBEsol": 17.7, "LDA": 16.8}], "agreement": {"margin": 0.2, "all methods": {"on_each_member's_sign": {"agree": 3, "disagree": 0}, "on_each_pair's_order": {"agree": 3, "disagree": 0}}, "r²SCAN against r²SCAN+rVV10": {"on_each_member's_sign": {"agree": 3, "disagree": 0}, "on_each_pair's_order": {"agree": 3, "disagree": 0}, "mean_difference": 0.433, "mean_absolute_difference_as_percent_of_the_mean_size": 2.7, "mean_absolute_difference_in_changes_between_members_as_percent_of_their_mean_size": 5.9}, "PBEsol against r²SCAN+rVV10": {"on_each_member's_sign": {"agree": 3, "disagree": 0}, "on_each_pair's_order": {"agree": 3, "disagree": 0}, "mean_difference": 0.6, "mean_absolute_difference_as_percent_of_the_mean_size": 3.7, "mean_absolute_difference_in_changes_between_members_as_percent_of_their_mean_size": 11.8}, "LDA against r²SCAN+rVV10": {"on_each_member's_sign": {"agree": 3, "disagree": 0}, "on_each_pair's_order": {"agree": 3, "disagree": 0}, "mean_difference": -0.3, "mean_absolute_difference_as_percent_of_the_mean_size": 1.8, "mean_absolute_difference_in_changes_between_members_as_percent_of_their_mean_size": 11.8}}}]}